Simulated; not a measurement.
{"formula": "CdTe", "space_group": "P4_2/mnm", "property": "refractive index and optical absorption", "method": {"name": "r²SCAN+rVV10 by independent particles, moved to HSE06's gap, without excitons, local fields, phonons or spin–orbit coupling", "program": "dft", "known_error": "In our tests on 54 crystals with direct gaps over 1.2 eV, it missed the refractive index measured below the gap by 3% on average, while Abbe numbers were about a quarter too high, and absorption near the edge was often only half the measured."}, "notes": ["The onsets share the error of HSE06's gap. In our tests on 150 semiconductors to which it gave 1 to 4 eV, HSE06 missed the measured gap by 0.3 eV on average, and was up to about 1 eV too narrow in ionic ones.", "The remaining notes are on the crystal's structure and ground state.", "The gap in r²SCAN+rVV10 is typically 20 to 30% too narrow, by our tests.", "With spin–orbit coupling a gap in r²SCAN+rVV10 is usually too narrow, so it needn't be nearer the real one than the gap without."], "caution": "Some of these results are doubtful; see the notes after them.", "values": {"refractive_index_at_long_wavelengths": 2.6, "electronic_permittivity": 6.78, "refractive_index_at_589_nm": 2.92, "refractive_index_at_589_nm_by_polarisation": {"across c": 2.91, "along c": 2.95}, "birefringence_at_long_wavelengths": 0.026, "birefringence_at_589_nm": 0.038, "abbe_number": null, "onset_of_direct_absorption_at_1_per_μm_eV": 1.73, "onset_above_band_gap_eV": 0.05, "onset_of_direct_absorption_at_10_per_μm_eV": 2.96, "direct_absorption_at_589_nm_per_μm": 4.5, "efficiency_of_an_ideal_solar_cell_0.5_μm_thick_by_direct_absorption_percent": 27.2}, "measured": ["Measured on CdTe (F-43m): electronic permittivity 7.3 (single crystal, 293 K, polished on cloth, infrared reflectivity).", "Measured on CdTe (phase not stated): electronic permittivity 7.21 (refractive index extrapolated to long wavelength, prism minimum deviation).", "Measured on CdTe (sphalerite, F-43m): electronic permittivity 7.21.", "Measured on CdTe (phase not stated): refractive index 2.6962 (at 2000 nm, 83.9 K).", "Measured on CdTe (F-43m): refractive index 2.67 (below the gap).", "Measured on CdTe (zincblende, F-43m): refractive index 2.84 (single crystal, at 1000 nm).", "Measured on CdTe (F-43m): refractive index 2.67 (at 2000 nm).", "Measured on CdTe (F-43m): refractive index 2.74 (single crystal, average index).", "Measured on CdTe (zincblende, F-43m): refractive index 2.75 (at 1400 nm, 300 K).", "Measured on CdTe (F-43m): refractive index 2.7 (mid-IR optics).", "Measured on CdTe (F-43m): refractive index 2.7 (at 3000 nm)."], "structure": {"cell": {"a": 7.908, "c": 4.658}, "sites": [["Cd", "4f", 0.1742, 0.1742, 0], ["Te", "4g", 0.1871, 0.8129, 0]], "relaxed_in": "r²SCAN+rVV10", "starting_structure": "a calculated one from the Alexandria database"}, "ground_state": {"method": "r²SCAN+rVV10", "program": "dft", "energy_above_hull_meV_per_atom": 55, "magnetic_order": "none"}, "notes_on_the_results": {"notes": ["Every transition is moved up by 0.38 eV, which makes the least direct gap 1.69 eV, as in HSE06. That is also its band gap.", "The transition across r²SCAN+rVV10's least direct gap, at Γ, is allowed: its Kane energy 2|p|²/m is 7.43 eV, as a mean over polarisations (11 across c and 0.00 along c). That is summed over the 2 transitions within about 0.03 eV of the lowest. Another strong transition lies only 0.06 eV higher, and isn't counted.", "The polarisations' onsets lie close together: their spread, from where one reaches 1 per μm to where all do, is 0.05 eV.", "Up to 9 eV, the mean ε₂, smoothed by 0.1 eV, has peaks of 12 at 4.1 eV and 9.7 at 5.9 eV.", "Light of 589 nm lies above the direct gap, so the index there is the real part of a complex one, which we haven't tested and which can change fast with the wavelength. The mean index rises by 0.0589 from 656 to 486 nm, for an Abbe number of 32.7, which doesn't count, since the crystal absorbs at or near those wavelengths.", "Sunlight (AM1.5G) offers 22.8 mA/cm² above the band gap of 1.69 eV, of which a film 500 nm thick on a mirror, with no reflection at its front, absorbs 21.3. With only the radiative loss of a perfect absorber with that gap, a film's efficiency would be 27.2%.", "Spin–orbit coupling, which is left out, narrows the least direct gap by 0.30 eV, and may move the onsets by as much. The absorption at 589 nm could then be much stronger. A solar cell's efficiency could be far from this one.", "The remaining notes are on the crystal's structure and ground state.", "The crystal lies 55 meV per atom above another structure of this formula, a measured one (COD 9008840) in space group F-43m."]}, "run_times": {"this_property": ["HSE06 single point with band energies (8 atoms, 54 k-points, bands at 1 k-point): 16 s on 16 vCPUs (AMD EPYC).", "r²SCAN+rVV10 single point with independent-particle optics (8 atoms, 54 k-points, 122 bands, k·p interpolation between the k-points): 53 s on 4 vCPUs (AMD EPYC).", "r²SCAN+rVV10 single point with independent-particle optics (8 atoms, 54 k-points, 1 k-point for the optics, 15 empty bands): 20 s on 4 vCPUs (AMD EPYC).", "Together these used 9.1 vCPU-minutes."]}}